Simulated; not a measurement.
{"formula": "Ba2RhZn4", "space_group": "I4/mmm", "property": "electric field gradients and quadrupole couplings", "method": {"name": "r²SCAN", "program": "dft", "known_error": "In our tests on 74 crystals, 83 quadrupole couplings of various elements lay typically 10% from the measured ones, and within 25% four times in five, though small ones can be far off."}, "notes": ["The gradients are for atoms at rest. Vzz is the tensor's principal value of largest size. A coupling is the size of eQVzz/h, for the isotope's tabulated quadrupole moment Q (Stone, IAEA, INDC(NDS)-0833, 2021). A site's number counts its element's sites in the structure's order."], "caution": "Some of these results are doubtful; see the notes after them.", "structure": {"cell": {"a": 4.888, "c": 16.742}, "sites": [["Ba", "4e", 0, 0, 0.3558], ["Rh", "2a", 0, 0, 0], ["Zn", "4c", 0, 0.5, 0], ["Zn", "4e", 0, 0, 0.1416]], "relaxed_in": "r²SCAN", "starting_structure": "a calculated one from the Alexandria database"}, "values": {"sites": {"Ba": {"Vzz_1e21_V_per_m2": -3.73, "asymmetry": 0.0, "isotope": "137Ba", "quadrupole_coupling_size_MHz": 21.3, "highest_NQR_line_MHz": 10.6}, "Rh": {"Vzz_1e21_V_per_m2": 9.39, "asymmetry": 0.0}, "Zn1": {"Vzz_1e21_V_per_m2": -14.3, "asymmetry": 0.14, "Vzz_axis": "at right angles to c (towards a neighbouring Rh)", "isotope": "67Zn", "quadrupole_coupling_size_MHz": 42.1, "highest_NQR_line_MHz": 12.6}, "Zn2": {"Vzz_1e21_V_per_m2": -8.23, "asymmetry": 0.0, "Vzz_axis": "along c (towards a neighbouring Rh)", "isotope": "67Zn", "quadrupole_coupling_size_MHz": 24.3, "highest_NQR_line_MHz": 7.28}}}, "ground_state": {"method": "r²SCAN", "program": "dft", "energy_above_hull_meV_per_atom": 85, "magnetic_order": "none"}, "notes_on_the_results": {"notes": ["At Ba and Rh, a coarser mesh of k-points may change the gradient by up to a quarter, or by 0.04 × 10²¹ V/m² where it is small."]}, "run_times": {"this_property": ["r²SCAN single point with electric field gradients (7 atoms, 2,304 k-points): 22 s on 16 vCPUs (Intel Xeon).", "r²SCAN single point with electric field gradients (7 atoms, 972 k-points): 46 s on 4 vCPUs (Intel Xeon).", "Together these used 8.9 vCPU-minutes."]}}